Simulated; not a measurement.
{"formula": "SrMnRuAs2", "space_group": "I-4m2", "property": "surface energy and work function", "of": {"face": "(1 0 1)", "terminations": ["Mn, with As at 0.43 Å beneath it as cut", "Sr, with Ru at 0.96 Å beneath it as cut"]}, "method": {"name": "r²SCAN on a slab", "program": "dft", "known_error": "In our r²SCAN tests on four faces of Fe and Ni, work functions were 0.25 to 1.0 eV too low, and Fe's mean surface energy matched measurement; other magnets' are untested."}, "notes": ["The slab was started in the crystal's magnetic order, and no other was tried at the face.", "The surface stress is rough: in our test on one face of a metal, it went from 0.8 to 1.9 N/m with the mesh and the thickness.", "The moments are sizes, for each element's outermost atoms, however deep those lie. Each is within a sphere whose radius is about 0.4 of its atom's shortest bond, so a change in that bond at the face changes the value by that alone.", "The cut breaks 15.2 Sr–As (3.28 to 3.32 Å), 7.6 Mn–Ru (2.84 Å), 3.8 Mn–As (2.48 Å) and 3.8 Ru–As (2.46 Å) bonds per nm², for the two new faces together.", "The slab's two sides differ, so its energy and stress are their means, and any pair of numbers is in the order of the terminations.", "The slab is bare and stoichiometric. A learned potential (PET-OMat) chose its cut and starting positions, from which r²SCAN relaxed it, with its middle held. A reconstruction may have been missed, and no other thickness was tried.", "The remaining notes are on the crystal's structure and ground state.", "r²SCAN can give a metal moments that are too large, or that the real one lacks, and can choose the wrong order."], "caution": "The crystal's structure or ground state is in some doubt; see the notes after the results.", "structure": {"cell": {"a": 4.011, "c": 12.456}, "sites": [["Sr", "2a", 0, 0, 0], ["Mn", "2c", 0, 0.5, 0.25], ["Ru", "2d", 0, 0.5, 0.75], ["As", "4e", 0, 0, 0.3653]], "relaxed_in": "r²SCAN", "starting_structure": "a calculated one from the Open Quantum Materials Database", "slab": {"atoms": 20, "thickness_A": 15.2, "surface_cell": {"a": 4.03, "b": 6.84, "gamma": 107.1}}}, "values": {"mean_surface_energy_J_per_m2": 1.08, "work_function_eV": [4.09, 2.44], "mean_tensile_surface_stress_averaged_over_directions_N_per_m": 0.5, "outer_atoms_move_out_from_slab_middle_A": [{"Mn": -0.19}, {"Sr": -0.22}], "moment_within_spheres_of_topmost_atoms_μB": [{"Mn": 3.66}, {"Mn": 3.65}], "their_moment_within_spheres_in_the_crystal_μB": [{"Mn": 3.44}, {"Mn": 3.44}]}, "ground_state": {"method": "r²SCAN", "program": "dft", "energy_above_hull_meV_per_atom": 104, "magnetic_order": "antiferromagnetic"}, "notes_on_the_results": {"notes": ["Another cut of this face gives 1.0 J/m², as the mean of its two sides.", "The remaining notes are on the crystal's structure and ground state.", "In its magnetic order, a distortion strains the crystal by up to 0.4% and shifts atoms by up to 0.02 Å, which is averaged out in the structure that is given."]}, "run_times": {"this_property": ["The learned potential PET-OMat, first guess at the structure, which DFT may not use (10 atoms): 13 s on 4 vCPUs (AMD EPYC).", "The learned potential PET-OMat, screening and relaxations of candidate slabs, 3 runs (at most 96 atoms): from 48 s (1 face) to 2.9 min (12 faces) on 16 vCPUs, summing to 4.8 min.", "r²SCAN relaxation in a fixed cell, 5 runs (spin-polarised, cell with vacuum): from 76 s (20 atoms, 81 k-points, 6 steps) to 6.2 min (40 atoms, 25 k-points, 8 steps) on 16 vCPUs, summing to 17 min.", "r²SCAN single point, 9 runs (spin-polarised): from 59 s (40 atoms, 49 k-points, cell with vacuum) to 6.2 min (20 atoms, 112 k-points, cell with vacuum) on 16 vCPUs, summing to 30 min.", "Together these used 14 vCPU-hours.", "These runs were for 5 cuts of its faces together."]}}